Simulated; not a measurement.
{"formula": "Ag6TaF12", "space_group": "R-3", "property": "plasma frequency and Fermi velocity", "method": {"name": "r²SCAN", "program": "The DFT code and BoltzTraP2 26.3.1", "known_error": "In our tests on 28 metals, its plasma frequencies missed the measured ones by 13% in the median and were mostly too high, most of all in the magnets Fe and FeSn, at 1.7 and 2.6 times the measured."}, "notes": ["BoltzTraP2 interpolated the bands from 376 irreducible k-points. The sums over the Fermi surface are at 300 K, without spin–orbit coupling. The plasma frequency is Drude's, unscreened. All electrons are taken to have one mean free path λ, which isn't calculated. Correlations that make electrons heavier are left out.", "These are the figures of the magnetic order that is given, and can change much with that order.", "The remaining notes are on the crystal's structure and ground state.", "Without a U, r²SCAN can turn an insulating oxide or halide with moments into a metal.", "r²SCAN can give a metal moments that are too large, or that the real one lacks, and can choose the wrong order."], "caution": "The crystal's structure or ground state is in some doubt; see the notes after the results.", "structure": {"cell": {"a": 10.246, "c": 9.966}, "sites": [["Ag", "18f", 0.0296, 0.2393, 0.6376], ["Ta", "3a", 0, 0, 0], ["F", "18f", 0.0145, 0.2306, 0.3935], ["F", "18f", 0.0586, 0.1733, 0.8902]], "relaxed_in": "r²SCAN", "starting_structure": "a calculated one from the Alexandria database"}, "values": {"plasma_frequency_eV": 0.38, "rms_fermi_velocity_1e5_m_per_s": 0.53, "resistivity_times_mean_free_path_1e-16_ohm_m2": 198, "lowest_plasma_frequency_eV": 0.25, "highest_plasma_frequency_eV": 0.43, "resistivity_times_mean_free_path_along_best_axis_1e-16_ohm_m2": 155, "resistivity_times_mean_free_path_along_worst_axis_1e-16_ohm_m2": 444, "spin_polarisation_of_current_percent": -97}, "ground_state": {"method": "r²SCAN", "program": "dft", "energy_above_hull_meV_per_atom": 52, "magnetic_order": "ferromagnetic", "kind_of_order_is_decided_in_this_method": false}, "notes_on_the_results": {"notes": ["The plasma frequency is 0.43 eV in the ab plane and 0.25 along c, with a root mean square of 0.38.", "The resistivity times λ is 155 × 10⁻¹⁶ Ω m² in the ab plane and 444 along c, with a harmonic mean of 198.", "The mean plasma frequency is 0.04 eV for the majority spin and 0.37 eV for the minority spin, which add in squares. In these sums the two spins have 0.01 and 0.30 states per eV and atom, with root-mean-square velocities of 0.44 and 0.53 × 10⁵ m/s. With one relaxation time, the current's spin polarisation is 97%, in favour of the minority spin.", "The remaining notes are on the crystal's structure and ground state.", "The magnetic order is undecided, since a rougher run with opposed spins, which are slight within the atomic spheres, ended near or below parallel spins and wasn't followed up.", "The ground state's Fermi level lies about 0.2 eV below a gap of about 1.5 eV, with 1 hole between them for every 19 atoms."]}, "run_times": {"this_property": ["r²SCAN single point with band energies, 5 runs (19 atoms, 320 k-points, spin-polarised): from 35 s (bands at 50 k-points) to 86 s (bands at 376 k-points) on 16 vCPUs (AMD EPYC), summing to 5.1 min.", "BoltzTraP2, band interpolation and Boltzmann transport, 3 runs (19 atoms, 9 bands): from 3 s (50 irreducible k-points) to 3 s (376 irreducible k-points) on 4 vCPUs (Intel Xeon), summing to 9 s.", "Together these used 83 vCPU-minutes."]}}